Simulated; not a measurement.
{"formula": "Sr2CaPd4As3", "space_group": "P-4m2", "property": "orbital make-up of the electronic states", "method": {"name": "r²SCAN, with Löwdin's projections of the states", "program": "our DFT code", "known_error": "In our tests on 61 crystals, our DFT code and VASP agreed within 0.05 eV on a centre and 1 point on a share nine times in ten, but another choice of orbitals often changes a share by 10 to 60% of itself, and typically moves a centre by 0.1 eV, or by 0.3 for an early metal's d and 0.7 for a metal's p."}, "notes": ["Our DFT code projects the states on free atoms' orbitals, made orthogonal by Löwdin's method, and our own script averages over energy, so counts and shares are approximate.", "A shell's centre is the mean energy of the middle 80% of its filled states, over all its element's atoms, and its marks are the means around their 10% and 90% points. Its count includes its share of the bonds, so a formally empty shell has one too.", "Energies are from the Fermi level, and states are counted down to −12 eV, or −17 for As 4s and As 4p. A shell may have gaps between its marks, so its centre is a mean and needn't be a level. Weight in a distant band can pull a mark far out, and the centre too.", "Densities of states are of both spins, and are converged to about 5%, except beside narrow peaks and in dips. Those at the Fermi level are averaged over about 0.1 eV, so beside a steep edge they take in its tail.", "The rest of the states lies in shells that aren't named, such as most elements' outer s, or in no orbital, as between the atoms. Most metals' empty p shells aren't projected on, so their neighbours' counts and shares take in part of that weight.", "The empty d shells of Sr and Ca are projected on for the shares, and not for the counts.", "The d shells of Sr and Ca are wide enough to take in part of the neighbours' states, so their weight at the Fermi level can be too high."], "structure": {"cell": {"a": 4.318, "c": 11.304}, "sites": [["Sr", "2g", 0, 0.5, 0.2737], ["Ca", "1a", 0, 0, 0], ["Pd", "1c", 0.5, 0.5, 0.5], ["Pd", "1d", 0, 0, 0.5], ["Pd", "2g", 0, 0.5, 0.8418], ["As", "1b", 0.5, 0.5, 0], ["As", "2g", 0, 0.5, 0.6241]], "relaxed_in": "r²SCAN", "starting_structure": "a calculated one from the Alexandria database"}, "values": {"filled_shells": {"Pd 4d": {"electrons_per_atom": 9.4, "centre_eV": -3.13, "lower_mark_eV": -4.7, "upper_mark_eV": -1.6}, "As 4s": {"electrons_per_atom": 1.7, "centre_eV": -11.28, "lower_mark_eV": -11.9, "upper_mark_eV": -6.3}, "As 4p": {"electrons_per_atom": 4.1, "centre_eV": -3.25, "lower_mark_eV": -5.3, "upper_mark_eV": -0.5}}, "states_at_the_fermi_level_per_eV_per_atom": 0.46, "mean_states_per_eV_per_atom_in_ranges_from_the_fermi_level": {"−1.5 to 0 eV": 0.53, "−0.3 to 0 eV": 0.48, "0 to 0.3 eV": 0.48, "0 to 1.5 eV": 0.32}, "shares_at_the_fermi_level_percent": {"As 4p": 37, "Pd 4d": 35, "Sr 4d": 13, "Ca 3d": 3, "As 4s": 3, "the rest": 9}, "states_at_the_fermi_level_per_eV_per_atom_of_its_element": {"Sr 4d": 0.29, "Ca 3d": 0.16, "Pd 4d": 0.4, "As 4s": 0.039, "As 4p": 0.58}}, "ground_state": {"method": "r²SCAN", "program": "our DFT code", "energy_above_hull_meV_per_atom": 108, "magnetic_order": "none"}, "notes_on_the_results": {"notes": ["Within 1.5 eV of the Fermi level the density of states, per eV and atom and averaged over about 0.1 eV, is highest (0.66) at −0.55 eV. Within 1.5 eV of the Fermi level it is lowest (0.24) at +1.05 eV."]}, "run_times": {"this_property": ["Our DFT code, r²SCAN single point with density of states, 2 runs (10 atoms, 256 k-points, 1,350-point k-mesh for the density of states): 48 s each on 16 vCPUs (Intel Xeon).", "Of these, the runs added for the analysis of the shells (methods run: r²SCAN) used 13 vCPU-minutes.", "Of these, the runs added for the analysis of the Fermi level (methods run: r²SCAN) used 13 vCPU-minutes.", "A calculation may also rest on runs that weren't added for it."]}}